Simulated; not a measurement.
{"formula": "Y2CuZn", "space_group": "P4/mmm", "property": "Bader charges", "method": {"name": "r²SCAN, with Bader's analysis of the density", "program": "our DFT code", "known_error": "In our tests on over 100 crystals, our DFT code's and VASP's mean charges of an element differed by 0.01 e in the median, and by about 0.3 e at most, in perchlorates, where our DFT code's match a calculation with all the electrons."}, "notes": ["A Bader charge is not an oxidation state: in a salt it's usually smaller, and in an alloy it also counts how the atoms share the space.", "Our own script averages the atoms' charges, and gives any maximum of the density on a bond between two like atoms of a non-metal or metalloid to those atoms.", "Electrons between the atoms, as in an electride, count as an atom's unless the density has a maximum there."], "caution": "The crystal's structure or ground state is in some doubt; see the notes after the results.", "values": {"mean_charges_e": {"Y": 1.5, "Cu": -1.54, "Zn": -1.46}, "mean_basin_volumes_Å3": {"Y": 17.1, "Cu": 26.0, "Zn": 26.5}}, "structure": {"cell": {"a": 4.964, "c": 3.524}, "sites": [["Y", "2e", 0, 0.5, 0.5], ["Cu", "1a", 0, 0, 0], ["Zn", "1c", 0.5, 0.5, 0]], "relaxed_in": "r²SCAN", "starting_structure": "a calculated one from the Alexandria database"}, "ground_state": {"method": "r²SCAN", "program": "our DFT code", "energy_above_hull_meV_per_atom": 20, "magnetic_order": "none"}, "notes_on_the_results": {"notes": ["The remaining notes are on the crystal's structure and ground state.", "The crystal's relaxation began in space group Pm with 4 atoms in the primitive cell, and ended within 0.03 Å of the higher symmetry of space group P4/mmm.", "Another structure of this formula, one built by analogy with a form of Tb₂CuZn, in space group P4/mmm too but with its atoms arranged differently, lies 6 meV per atom below the crystal."]}, "run_times": {"this_property": ["Our DFT code, r²SCAN single point with Bader charges (4 atoms, 2,420 k-points): 71 s on 4 vCPUs (Intel Xeon)."]}}